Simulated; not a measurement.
{"material": "amorphous Hf₀.₈Sr₀.₂O₁.₈ on GaN", "family": "amorphous insulators on GaN and silicon carbide", "design": {"channel": "GaN", "host": "Hf", "guest": "Sr", "share": 0.2, "nitrogen": 0}, "what": "one periodic stack of amorphous Hf₀.₈Sr₀.₂O₁.₈ and GaN(0001), with two interfaces", "formula": "Ga120Hf28Sr7H18N120O72", "method": "Quenched from the melt with the learned potential PET-MAD, and partly relaxed in r²SCAN with the channel's inner planes held. The barriers use this stack's line-up, HSE06 edges for the channel, and dielectric-dependent PBE0 edges for the vibrating glass. The channel is two mirrored halves, whose backs are capped with hydrogen and face each other across a gap.", "check_against_measurements": {"summary": "Barriers for holes were compared with 18 photoemission values from three groups, mostly of simple oxides on GaN. A change of insulator within one group's values was 0.63 eV off, against 1.03 eV for predicting no change, but among the metal oxides alone it was hardly better than predicting no change. Barriers for electrons failed the same check (1.6 eV off, no better than no change), and oxynitrides, the interface's own dipole and the other properties are unchecked.", "properties": {"barrier for holes": {"bar": "missed, with an error in a change of 0.63 eV, where 0.5 was allowed and predicting no change gives 1.03", "least_change_taken_as_resolved": "0.65 eV"}}, "failed": {"barrier for electrons": "an error in a change of 1.63 eV, against a bar of 0.50 and 1.60 for predicting no change"}}, "known_limit": "Against 12 measured cases on GaN and SiC, ten of this method's conduction edges were within about 0.8 eV, as often high as low. MgO's was about 3 eV too low, and that of an oxide of Al and Ti 1.5 eV too high. So a change in the barrier for electrons between insulators was no better than predicting none.", "caveats": ["By our own rule, a cell is partly crystallised if its cations' strongest Bragg peak is over half a perfect crystal's. Glassy ones have 0.15 to 0.4 of it, and some lie between.", "The hybrid's gaps of these glasses can miss those of real films by about 2 eV either way. Silica's is 9.9 eV against a measured 8.9 (Afanas'ev and Stesmans, 2000), and MgO's barriers on GaN are 2.3 eV for holes and 0.1 for electrons, against a measured 1.2 and 2.8 (Supardan and colleagues, 2019)."], "against_photoemission": "This very pair wasn't compared. In the check's HfO₂ on GaN, the barrier for holes is 0.31 eV above the median of 2 series of measurements (whose values span 1.3 eV). This design may miss by another amount.", "quench_ps": 13.8, "partly_crystallised": false, "strongest_bragg_peak_of_the_cations": 0.268, "barriers_ev": {"electrons": 1.417, "holes": 1.767}, "r2scan_gap_at_one_k_point_ev": 2.326, "largest_force_left_ev_angstrom": 0.058, "structure_from_learned_potential": {"lattice_angstrom": [[9.567, 5.524, 0.0], [-9.567, 5.524, 0.0], [0.0, 0.0, 44.544]], "sites_fractional": [["Ga", 0.9947, 0.4974, 0.6279], ["Ga", 0.1623, 0.8336, 0.6275], ["Ga", 0.9944, 0.9984, 0.6313], ["Ga", 0.1652, 0.3322, 0.6299], ["Ga", 0.3307, 0.6649, 0.6291], ["Ga", 0.3288, 0.1632, 0.631], ["Ga", 0.4924, 0.4942, 0.6315], ["Ga", 0.6624, 0.832, 0.6297], ["Ga", 0.4977, 0.9987, 0.6282], ["Ga", 0.6596, 0.3282, 0.6304], ["Ga", 0.825, 0.665, 0.6294], ["Ga", 0.8281, 0.1631, 0.6291], ["N", 0.1619, 0.6646, 0.6147], ["N", 0.3312, 0.9998, 0.6152], ["N", 0.1636, 0.1635, 0.6159], ["N", 0.3296, 0.4978, 0.6154], ["N", 0.4963, 0.8318, 0.615], ["N", 0.4953, 0.3299, 0.616], ["N", 0.6577, 0.6629, 0.6159], ["N", 0.8293, 0.9973, 0.6151], ["N", 0.6649, 0.1671, 0.6148], ["N", 0.8264, 0.4968, 0.6158], ["N", 0.9927, 0.8316, 0.6157], ["N", 0.9968, 0.331, 0.6159], ["Ga", 0.1664, 0.6664, 0.5712], ["Ga", 0.3335, 0.0008, 0.5714], ["Ga", 0.1664, 0.166, 0.5721], ["Ga", 0.3332, 0.4996, 0.5717], ["Ga", 0.4997, 0.8331, 0.5714], ["Ga", 0.4994, 0.333, 0.5721], ["Ga", 0.6648, 0.6659, 0.5719], ["Ga", 0.8331, 0.9994, 0.5716], ["Ga", 0.6669, 0.1673, 0.5713], ["Ga", 0.832, 0.4994, 0.5717], ["Ga", 0.9986, 0.8335, 0.5717], ["Ga", 1.0, 0.3328, 0.5716], ["N", 0.0, 0.5, 0.5572], ["N", 0.1667, 0.8333, 0.5572], ["N", 0.0, 0.0, 0.5572], ["N", 0.1667, 0.3333, 0.5572], ["N", 0.3333, 0.6667, 0.5572], ["N", 0.3333, 0.1667, 0.5572], ["N", 0.5, 0.5, 0.5572], ["N", 0.6667, 0.8333, 0.5572], ["N", 0.5, 0.0, 0.5572], ["N", 0.6667, 0.3333, 0.5572], ["N", 0.8333, 0.6667, 0.5572], ["N", 0.8333, 0.1667, 0.5572], ["Ga", 0.0, 0.5, 0.5133], ["Ga", 0.1667, 0.8333, 0.5133], ["Ga", 0.0, 0.0, 0.5133], ["Ga", 0.1667, 0.3333, 0.5133], ["Ga", 0.3333, 0.6667, 0.5133], ["Ga", 0.3333, 0.1667, 0.5133], ["Ga", 0.5, 0.5, 0.5133], ["Ga", 0.6667, 0.8333, 0.5133], ["Ga", 0.5, 0.0, 0.5133], ["Ga", 0.6667, 0.3333, 0.5133], ["Ga", 0.8333, 0.6667, 0.5133], ["Ga", 0.8333, 0.1667, 0.5133], ["N", 0.1667, 0.6667, 0.4989], ["N", 0.3333, 1.0, 0.4989], ["N", 0.1667, 0.1667, 0.4989], ["N", 0.3333, 0.5, 0.4989], ["N", 0.5, 0.8333, 0.4989], ["N", 0.5, 0.3333, 0.4989], ["N", 0.6667, 0.6667, 0.4989], ["N", 0.8333, 1.0, 0.4989], ["N", 0.6667, 0.1667, 0.4989], ["N", 0.8333, 0.5, 0.4989], ["N", 0.0, 0.8333, 0.4989], ["N", 1.0, 0.3333, 0.4989], ["Ga", 0.1667, 0.6667, 0.455], ["Ga", 0.3333, 1.0, 0.455], ["Ga", 0.1667, 0.1667, 0.455], ["Ga", 0.3333, 0.5, 0.455], ["Ga", 0.5, 0.8333, 0.455], ["Ga", 0.5, 0.3333, 0.455], ["Ga", 0.6667, 0.6667, 0.455], ["Ga", 0.8333, 1.0, 0.455], ["Ga", 0.6667, 0.1667, 0.455], ["Ga", 0.8333, 0.5, 0.455], ["Ga", 0.0, 0.8333, 0.455], ["Ga", 1.0, 0.3333, 0.455], ["N", 0.0, 0.5, 0.4406], ["N", 0.1667, 0.8333, 0.4406], ["N", 0.0, 0.0, 0.4406], ["N", 0.1667, 0.3333, 0.4406], ["N", 0.3333, 0.6667, 0.4406], ["N", 0.3333, 0.1667, 0.4406], ["N", 0.5, 0.5, 0.4406], ["N", 0.6667, 0.8333, 0.4406], ["N", 0.5, 0.0, 0.4406], ["N", 0.6667, 0.3333, 0.4406], ["N", 0.8333, 0.6667, 0.4406], ["N", 0.8333, 0.1667, 0.4406], ["Ga", 0.0, 0.5, 0.3967], ["Ga", 0.1667, 0.8333, 0.3967], ["Ga", 0.0, 0.0, 0.3967], ["Ga", 0.1667, 0.3333, 0.3967], ["Ga", 0.3333, 0.6667, 0.3967], ["Ga", 0.3333, 0.1667, 0.3967], ["Ga", 0.5, 0.5, 0.3967], ["Ga", 0.6667, 0.8333, 0.3967], ["Ga", 0.5, 0.0, 0.3967], ["Ga", 0.6667, 0.3333, 0.3967], ["Ga", 0.8333, 0.6667, 0.3967], ["Ga", 0.8333, 0.1667, 0.3967], ["N", 0.1667, 0.6667, 0.3823], ["N", 0.3333, 1.0, 0.3823], ["N", 0.1667, 0.1667, 0.3823], ["N", 0.3333, 0.5, 0.3823], ["N", 0.5, 0.8333, 0.3823], ["N", 0.5, 0.3333, 0.3823], ["N", 0.6667, 0.6667, 0.3823], ["N", 0.8333, 1.0, 0.3823], ["N", 0.6667, 0.1667, 0.3823], ["N", 0.8333, 0.5, 0.3823], ["N", 0.0, 0.8333, 0.3823], ["N", 1.0, 0.3333, 0.3823], ["H", 0.3333, 1.0, 0.3594], ["H", 0.1667, 0.1667, 0.3594], ["H", 0.3333, 0.5, 0.3594], ["H", 0.5, 0.8333, 0.3594], ["H", 0.6667, 0.6667, 0.3594], ["H", 0.6667, 0.1667, 0.3594], ["H", 0.8333, 0.5, 0.3594], ["H", 0.0, 0.8333, 0.3594], ["H", 1.0, 0.3333, 0.3594], ["Ga", 0.003, 0.502, 0.9985], ["Ga", 0.1708, 0.8383, 0.9974], ["Ga", 0.0094, 0.0066, 0.9992], ["Ga", 0.1701, 0.3379, 0.0004], ["Ga", 0.336, 0.6691, 0.9996], ["Ga", 0.3383, 0.1708, 0.0005], ["Ga", 0.5101, 0.5071, 0.0013], ["Ga", 0.6725, 0.8335, 0.001], ["Ga", 0.5038, 0.0006, 0.9988], ["Ga", 0.6712, 0.3339, 0.0028], ["Ga", 0.8412, 0.6711, 0.0011], ["Ga", 0.8375, 0.1693, 0.0006], ["N", 0.1694, 0.6708, 0.0131], ["N", 0.3386, 0.0039, 0.0138], ["N", 0.1737, 0.1733, 0.0144], ["N", 0.339, 0.504, 0.0139], ["N", 0.5041, 0.8341, 0.0137], ["N", 0.5029, 0.3362, 0.0152], ["N", 0.6741, 0.6711, 0.0161], ["N", 0.839, 0.0018, 0.0142], ["N", 0.6687, 0.1639, 0.0149], ["N", 0.8392, 0.5024, 0.0148], ["N", 0.0086, 0.8409, 0.0143], ["N", 0.0035, 0.3363, 0.0145], ["Ga", 0.1667, 0.6676, 0.0574], ["Ga", 0.3338, 0.0001, 0.0576], ["Ga", 0.1675, 0.1674, 0.0582], ["Ga", 0.3342, 0.5007, 0.058], ["Ga", 0.5005, 0.8336, 0.0579], ["Ga", 0.4998, 0.3334, 0.0587], ["Ga", 0.6678, 0.6674, 0.059], ["Ga", 0.8344, 0.0002, 0.058], ["Ga", 0.6665, 0.1653, 0.0584], ["Ga", 0.8348, 0.5007, 0.0584], ["Ga", 0.0019, 0.835, 0.0578], ["Ga", 0.0004, 0.334, 0.0582], ["N", 0.0, 0.5, 0.0727], ["N", 0.1667, 0.8333, 0.0727], ["N", 0.0, 0.0, 0.0727], ["N", 0.1667, 0.3333, 0.0727], ["N", 0.3333, 0.6667, 0.0727], ["N", 0.3333, 0.1667, 0.0727], ["N", 0.5, 0.5, 0.0727], ["N", 0.6667, 0.8333, 0.0727], ["N", 0.5, 0.0, 0.0727], ["N", 0.6667, 0.3333, 0.0727], ["N", 0.8333, 0.6667, 0.0727], ["N", 0.8333, 0.1667, 0.0727], ["Ga", 0.0, 0.5, 0.1166], ["Ga", 0.1667, 0.8333, 0.1166], ["Ga", 0.0, 0.0, 0.1166], ["Ga", 0.1667, 0.3333, 0.1166], ["Ga", 0.3333, 0.6667, 0.1166], ["Ga", 0.3333, 0.1667, 0.1166], ["Ga", 0.5, 0.5, 0.1166], ["Ga", 0.6667, 0.8333, 0.1166], ["Ga", 0.5, 0.0, 0.1166], ["Ga", 0.6667, 0.3333, 0.1166], ["Ga", 0.8333, 0.6667, 0.1166], ["Ga", 0.8333, 0.1667, 0.1166], ["N", 0.1667, 0.6667, 0.131], ["N", 0.3333, 1.0, 0.131], ["N", 0.1667, 0.1667, 0.131], ["N", 0.3333, 0.5, 0.131], ["N", 0.5, 0.8333, 0.131], ["N", 0.5, 0.3333, 0.131], ["N", 0.6667, 0.6667, 0.131], ["N", 0.8333, 1.0, 0.131], ["N", 0.6667, 0.1667, 0.131], ["N", 0.8333, 0.5, 0.131], ["N", 0.0, 0.8333, 0.131], ["N", 1.0, 0.3333, 0.131], ["Ga", 0.1667, 0.6667, 0.1749], ["Ga", 0.3333, 1.0, 0.1749], ["Ga", 0.1667, 0.1667, 0.1749], ["Ga", 0.3333, 0.5, 0.1749], ["Ga", 0.5, 0.8333, 0.1749], ["Ga", 0.5, 0.3333, 0.1749], ["Ga", 0.6667, 0.6667, 0.1749], ["Ga", 0.8333, 1.0, 0.1749], ["Ga", 0.6667, 0.1667, 0.1749], ["Ga", 0.8333, 0.5, 0.1749], ["Ga", 0.0, 0.8333, 0.1749], ["Ga", 1.0, 0.3333, 0.1749], ["N", 0.0, 0.5, 0.1893], ["N", 0.1667, 0.8333, 0.1893], ["N", 0.0, 0.0, 0.1893], ["N", 0.1667, 0.3333, 0.1893], ["N", 0.3333, 0.6667, 0.1893], ["N", 0.3333, 0.1667, 0.1893], ["N", 0.5, 0.5, 0.1893], ["N", 0.6667, 0.8333, 0.1893], ["N", 0.5, 0.0, 0.1893], ["N", 0.6667, 0.3333, 0.1893], ["N", 0.8333, 0.6667, 0.1893], ["N", 0.8333, 0.1667, 0.1893], ["Ga", 0.0, 0.5, 0.2332], ["Ga", 0.1667, 0.8333, 0.2332], ["Ga", 0.0, 0.0, 0.2332], ["Ga", 0.1667, 0.3333, 0.2332], ["Ga", 0.3333, 0.6667, 0.2332], ["Ga", 0.3333, 0.1667, 0.2332], ["Ga", 0.5, 0.5, 0.2332], ["Ga", 0.6667, 0.8333, 0.2332], ["Ga", 0.5, 0.0, 0.2332], ["Ga", 0.6667, 0.3333, 0.2332], ["Ga", 0.8333, 0.6667, 0.2332], ["Ga", 0.8333, 0.1667, 0.2332], ["N", 0.1667, 0.6667, 0.2476], ["N", 0.3333, 1.0, 0.2476], ["N", 0.1667, 0.1667, 0.2476], ["N", 0.3333, 0.5, 0.2476], ["N", 0.5, 0.8333, 0.2476], ["N", 0.5, 0.3333, 0.2476], ["N", 0.6667, 0.6667, 0.2476], ["N", 0.8333, 1.0, 0.2476], ["N", 0.6667, 0.1667, 0.2476], ["N", 0.8333, 0.5, 0.2476], ["N", 0.0, 0.8333, 0.2476], ["N", 1.0, 0.3333, 0.2476], ["H", 0.3333, 1.0, 0.2705], ["H", 0.1667, 0.1667, 0.2705], ["H", 0.3333, 0.5, 0.2705], ["H", 0.5, 0.8333, 0.2705], ["H", 0.6667, 0.6667, 0.2705], ["H", 0.6667, 0.1667, 0.2705], ["H", 0.8333, 0.5, 0.2705], ["H", 0.0, 0.8333, 0.2705], ["H", 1.0, 0.3333, 0.2705], ["O", 0.987, 0.5123, 0.6704], ["Hf", 0.6569, 0.9909, 0.6954], ["Hf", 0.1697, 0.4853, 0.7499], ["Hf", 0.4877, 0.1488, 0.6995], ["O", 0.6036, 0.6828, 0.7825], ["Hf", 0.015, 0.9807, 0.8798], ["O", 0.2703, 0.4584, 0.8423], ["O", 0.5934, 0.1102, 0.849], ["O", 0.2242, 0.6667, 0.7309], ["O", 0.3804, 0.4088, 0.7943], ["O", 0.3635, 0.9503, 0.7183], ["O", 0.822, 0.5499, 0.7931], ["O", 0.557, 0.5238, 0.961], ["O", 0.8229, 0.1449, 0.6708], ["Sr", 0.775, 0.693, 0.8328], ["O", 0.0257, 0.0532, 0.9587], ["O", 0.5259, 0.0248, 0.6694], ["O", 0.3158, 0.4601, 0.7307], ["Sr", 0.596, 0.6526, 0.7061], ["Hf", 0.4298, 0.6018, 0.8063], ["O", 0.064, 0.8749, 0.8467], ["O", 0.669, 0.9764, 0.912], ["O", 0.1912, 0.8713, 0.9568], ["O", 0.5549, 0.686, 0.9081], ["Hf", 0.3889, 0.8443, 0.7524], ["O", 0.4239, 0.1871, 0.8224], ["Hf", 0.8375, 0.0107, 0.9366], ["Hf", 0.2968, 0.2773, 0.8285], ["O", 0.8531, 0.9543, 0.8514], ["O", 0.9157, 0.2443, 0.8334], ["O", 0.4797, 0.9723, 0.9573], ["O", 0.3432, 0.1834, 0.957], ["Hf", 0.4054, 0.5205, 0.884], ["O", 0.8649, 0.8458, 0.9073], ["O", 0.8336, 0.1605, 0.9593], ["O", 0.1606, 0.832, 0.6688], ["Hf", 0.8708, 0.4075, 0.8147], ["Hf", 0.813, 0.5041, 0.6924], ["O", 0.6806, 0.8296, 0.9585], ["O", 0.9909, 0.1263, 0.9058], ["O", 0.8553, 0.6888, 0.9611], ["Hf", 0.7311, 0.8831, 0.7656], ["O", 0.6567, 0.3239, 0.6732], ["Hf", 0.5566, 0.2652, 0.8623], ["Hf", 0.0723, 0.3737, 0.8616], ["O", 0.6567, 0.315, 0.9625], ["O", 0.6522, 0.8401, 0.6711], ["Hf", 0.1611, 0.676, 0.6885], ["O", 0.9882, 0.6616, 0.718], ["Hf", 0.8893, 0.6738, 0.7556], ["Sr", 0.1125, 0.9429, 0.71], ["Sr", 0.8062, 0.3169, 0.9251], ["O", 0.3117, 0.6629, 0.6698], ["Hf", 0.9547, 0.078, 0.8169], ["Hf", 0.826, 0.2224, 0.7529], ["Hf", 0.319, 0.3211, 0.7007], ["O", 0.1515, 0.1037, 0.8021], ["Hf", 0.1876, 0.9376, 0.8062], ["O", 0.6585, 0.1639, 0.724], ["Hf", 0.1847, 0.2144, 0.9289], ["O", 0.9904, 0.0094, 0.6724], ["O", 0.1897, 0.3733, 0.8991], ["O", 0.818, 0.7953, 0.7391], ["O", 0.6933, 0.237, 0.7876], ["O", 0.3324, 0.6637, 0.9574], ["O", 0.6832, 0.5025, 0.9099], ["O", 0.3239, 0.8961, 0.8285], ["O", 0.0466, 0.5199, 0.8379], ["O", 0.4439, 0.2705, 0.7252], ["O", 0.9801, 0.402, 0.7763], ["Hf", 0.338, 0.0077, 0.9319], ["O", 0.8414, 0.0927, 0.782], ["O", 0.3033, 0.6406, 0.781], ["O", 0.3131, 0.6387, 0.8989], ["O", 0.5563, 0.8454, 0.7313], ["O", 0.7261, 0.5056, 0.7317], ["O", 0.1974, 0.0523, 0.9047], ["O", 0.076, 0.8083, 0.7745], ["O", 0.3358, 0.1595, 0.6732], ["O", 0.1094, 0.1831, 0.8518], ["O", 0.7899, 0.6398, 0.6706], ["O", 0.0195, 0.457, 0.8968], ["O", 0.1422, 0.1669, 0.721], ["Hf", 0.5127, 0.054, 0.8079], ["Hf", 0.478, 0.8127, 0.9281], ["O", 0.5223, 0.2058, 0.9057], ["O", 0.5295, 0.6665, 0.8459], ["O", 0.462, 0.4663, 0.6722], ["O", 0.3617, 0.996, 0.7755], ["Hf", 0.5357, 0.3571, 0.9367], ["Hf", 0.9943, 0.168, 0.6959], ["Hf", 0.7196, 0.6756, 0.9324], ["O", 0.7381, 0.4075, 0.8473], ["O", 0.3768, 0.8919, 0.9034], ["O", 0.1769, 0.3542, 0.9582], ["O", 0.4512, 0.3772, 0.8593], ["Hf", 0.1659, 0.504, 0.9315], ["O", 0.0128, 0.4895, 0.9575], ["O", 0.1594, 0.3139, 0.6715], ["O", 0.5526, 0.9128, 0.7879], ["Sr", 0.6232, 0.913, 0.8622], ["Sr", 0.5621, 0.3642, 0.7713], ["Sr", 0.1838, 0.7372, 0.8685], ["O", 0.3837, 0.3705, 0.9152], ["O", 0.8647, 0.8853, 0.7967], ["O", 0.8216, 0.0511, 0.7267], ["O", 0.9994, 0.3332, 0.7243]]}, "structure_after_r2scan": {"lattice_angstrom": [[9.567, 5.524, 0.0], [-9.567, 5.524, 0.0], [0.0, 0.0, 44.544]], "sites_fractional": [["Ga", 0.9942, 0.4965, 0.6281], ["Ga", 0.1613, 0.8322, 0.6279], ["Ga", 0.9935, 0.9974, 0.631], ["Ga", 0.1644, 0.3309, 0.6298], ["Ga", 0.3297, 0.6638, 0.6292], ["Ga", 0.3281, 0.1619, 0.6308], ["Ga", 0.4914, 0.4927, 0.6317], ["Ga", 0.6617, 0.8304, 0.6298], ["Ga", 0.4969, 0.9972, 0.6281], ["Ga", 0.6588, 0.3268, 0.6306], ["Ga", 0.8245, 0.6632, 0.6297], ["Ga", 0.8269, 0.1613, 0.629], ["N", 0.1611, 0.6638, 0.6147], ["N", 0.3302, 0.9982, 0.6152], ["N", 0.163, 0.1626, 0.6158], ["N", 0.329, 0.4968, 0.6155], ["N", 0.4957, 0.8305, 0.615], ["N", 0.4947, 0.3288, 0.6161], ["N", 0.6574, 0.6613, 0.6162], ["N", 0.8282, 0.996, 0.615], ["N", 0.6638, 0.1657, 0.6148], ["N", 0.8259, 0.4956, 0.6158], ["N", 0.9919, 0.8302, 0.6158], ["N", 0.9959, 0.3298, 0.616], ["Ga", 0.1664, 0.6664, 0.5712], ["Ga", 0.3333, 0.0005, 0.5714], ["Ga", 0.1664, 0.1659, 0.5721], ["Ga", 0.3332, 0.4995, 0.5718], ["Ga", 0.4997, 0.8329, 0.5714], ["Ga", 0.4993, 0.333, 0.5722], ["Ga", 0.6648, 0.6657, 0.5721], ["Ga", 0.8329, 0.9993, 0.5716], ["Ga", 0.6668, 0.1673, 0.5713], ["Ga", 0.8319, 0.4993, 0.5717], ["Ga", 0.9984, 0.8332, 0.5718], ["Ga", 0.9998, 0.3327, 0.5717], ["N", 0.0, 0.5, 0.5572], ["N", 0.1667, 0.8333, 0.5572], ["N", 0.0, 0.0, 0.5572], ["N", 0.1667, 0.3333, 0.5572], ["N", 0.3333, 0.6667, 0.5572], ["N", 0.3333, 0.1667, 0.5572], ["N", 0.5, 0.5, 0.5572], ["N", 0.6667, 0.8333, 0.5572], ["N", 0.5, 0.0, 0.5572], ["N", 0.6667, 0.3333, 0.5572], ["N", 0.8333, 0.6667, 0.5572], ["N", 0.8333, 0.1667, 0.5572], ["Ga", 0.0, 0.5, 0.5133], ["Ga", 0.1667, 0.8333, 0.5133], ["Ga", 0.0, 0.0, 0.5133], ["Ga", 0.1667, 0.3333, 0.5133], ["Ga", 0.3333, 0.6667, 0.5133], ["Ga", 0.3333, 0.1667, 0.5133], ["Ga", 0.5, 0.5, 0.5133], ["Ga", 0.6667, 0.8333, 0.5133], ["Ga", 0.5, 0.0, 0.5133], ["Ga", 0.6667, 0.3333, 0.5133], ["Ga", 0.8333, 0.6667, 0.5133], ["Ga", 0.8333, 0.1667, 0.5133], ["N", 0.1667, 0.6667, 0.4989], ["N", 0.3333, 1.0, 0.4989], ["N", 0.1667, 0.1667, 0.4989], ["N", 0.3333, 0.5, 0.4989], ["N", 0.5, 0.8333, 0.4989], ["N", 0.5, 0.3333, 0.4989], ["N", 0.6667, 0.6667, 0.4989], ["N", 0.8333, 1.0, 0.4989], ["N", 0.6667, 0.1667, 0.4989], ["N", 0.8333, 0.5, 0.4989], ["N", 0.0, 0.8333, 0.4989], ["N", 1.0, 0.3333, 0.4989], ["Ga", 0.1667, 0.6667, 0.455], ["Ga", 0.3333, 1.0, 0.455], ["Ga", 0.1667, 0.1667, 0.455], ["Ga", 0.3333, 0.5, 0.455], ["Ga", 0.5, 0.8333, 0.455], ["Ga", 0.5, 0.3333, 0.455], ["Ga", 0.6667, 0.6667, 0.455], ["Ga", 0.8333, 1.0, 0.455], ["Ga", 0.6667, 0.1667, 0.455], ["Ga", 0.8333, 0.5, 0.455], ["Ga", 0.0, 0.8333, 0.455], ["Ga", 1.0, 0.3333, 0.455], ["N", 0.0, 0.5, 0.4406], ["N", 0.1667, 0.8333, 0.4406], ["N", 0.0, 0.0, 0.4406], ["N", 0.1667, 0.3333, 0.4406], ["N", 0.3333, 0.6667, 0.4406], ["N", 0.3333, 0.1667, 0.4406], ["N", 0.5, 0.5, 0.4406], ["N", 0.6667, 0.8333, 0.4406], ["N", 0.5, 0.0, 0.4406], ["N", 0.6667, 0.3333, 0.4406], ["N", 0.8333, 0.6667, 0.4406], ["N", 0.8333, 0.1667, 0.4406], ["Ga", 0.0, 0.5, 0.3967], ["Ga", 0.1667, 0.8333, 0.3967], ["Ga", 0.0, 0.0, 0.3967], ["Ga", 0.1667, 0.3333, 0.3967], ["Ga", 0.3333, 0.6667, 0.3967], ["Ga", 0.3333, 0.1667, 0.3967], ["Ga", 0.5, 0.5, 0.3967], ["Ga", 0.6667, 0.8333, 0.3967], ["Ga", 0.5, 0.0, 0.3967], ["Ga", 0.6667, 0.3333, 0.3967], ["Ga", 0.8333, 0.6667, 0.3967], ["Ga", 0.8333, 0.1667, 0.3967], ["N", 0.1667, 0.6667, 0.3823], ["N", 0.3333, 1.0, 0.3823], ["N", 0.1667, 0.1667, 0.3823], ["N", 0.3333, 0.5, 0.3823], ["N", 0.5, 0.8333, 0.3823], ["N", 0.5, 0.3333, 0.3823], ["N", 0.6667, 0.6667, 0.3823], ["N", 0.8333, 1.0, 0.3823], ["N", 0.6667, 0.1667, 0.3823], ["N", 0.8333, 0.5, 0.3823], ["N", 0.0, 0.8333, 0.3823], ["N", 1.0, 0.3333, 0.3823], ["H", 0.3333, 1.0, 0.3594], ["H", 0.1667, 0.1667, 0.3594], ["H", 0.3333, 0.5, 0.3594], ["H", 0.5, 0.8333, 0.3594], ["H", 0.6667, 0.6667, 0.3594], ["H", 0.6667, 0.1667, 0.3594], ["H", 0.8333, 0.5, 0.3594], ["H", 0.0, 0.8333, 0.3594], ["H", 1.0, 0.3333, 0.3594], ["Ga", 0.0044, 0.5031, 0.9985], ["Ga", 0.1707, 0.8388, 0.9978], ["Ga", 0.0091, 0.007, 0.9992], ["Ga", 0.1705, 0.3381, 0.0005], ["Ga", 0.3365, 0.6694, 0.9995], ["Ga", 0.3386, 0.1711, 0.0007], ["Ga", 0.5105, 0.5074, 0.0013], ["Ga", 0.6728, 0.8339, 0.001], ["Ga", 0.5037, 0.0005, 0.9987], ["Ga", 0.6717, 0.3344, 0.0029], ["Ga", 0.8419, 0.6717, 0.0012], ["Ga", 0.8374, 0.17, 0.0003], ["N", 0.1705, 0.6714, 0.0132], ["N", 0.3392, 0.0045, 0.0138], ["N", 0.1738, 0.1734, 0.0144], ["N", 0.3396, 0.5043, 0.0139], ["N", 0.5045, 0.8344, 0.0137], ["N", 0.5034, 0.3368, 0.0152], ["N", 0.6745, 0.6716, 0.0159], ["N", 0.8391, 0.0028, 0.014], ["N", 0.6689, 0.1642, 0.0148], ["N", 0.8401, 0.5029, 0.0147], ["N", 0.0087, 0.8417, 0.0144], ["N", 0.0039, 0.3366, 0.0144], ["Ga", 0.1668, 0.6676, 0.0574], ["Ga", 0.334, 0.0002, 0.0577], ["Ga", 0.1674, 0.1674, 0.0582], ["Ga", 0.3342, 0.5007, 0.058], ["Ga", 0.5005, 0.8336, 0.0578], ["Ga", 0.4998, 0.3335, 0.0586], ["Ga", 0.6679, 0.6675, 0.0589], ["Ga", 0.8344, 0.0004, 0.0579], ["Ga", 0.6665, 0.1652, 0.0584], ["Ga", 0.835, 0.5009, 0.0583], ["Ga", 0.0019, 0.8351, 0.0579], ["Ga", 0.0003, 0.334, 0.0581], ["N", 0.0, 0.5, 0.0727], ["N", 0.1667, 0.8333, 0.0727], ["N", 0.0, 0.0, 0.0727], ["N", 0.1667, 0.3333, 0.0727], ["N", 0.3333, 0.6667, 0.0727], ["N", 0.3333, 0.1667, 0.0727], ["N", 0.5, 0.5, 0.0727], ["N", 0.6667, 0.8333, 0.0727], ["N", 0.5, 0.0, 0.0727], ["N", 0.6667, 0.3333, 0.0727], ["N", 0.8333, 0.6667, 0.0727], ["N", 0.8333, 0.1667, 0.0727], ["Ga", 0.0, 0.5, 0.1166], ["Ga", 0.1667, 0.8333, 0.1166], ["Ga", 0.0, 0.0, 0.1166], ["Ga", 0.1667, 0.3333, 0.1166], ["Ga", 0.3333, 0.6667, 0.1166], ["Ga", 0.3333, 0.1667, 0.1166], ["Ga", 0.5, 0.5, 0.1166], ["Ga", 0.6667, 0.8333, 0.1166], ["Ga", 0.5, 0.0, 0.1166], ["Ga", 0.6667, 0.3333, 0.1166], ["Ga", 0.8333, 0.6667, 0.1166], ["Ga", 0.8333, 0.1667, 0.1166], ["N", 0.1667, 0.6667, 0.131], ["N", 0.3333, 1.0, 0.131], ["N", 0.1667, 0.1667, 0.131], ["N", 0.3333, 0.5, 0.131], ["N", 0.5, 0.8333, 0.131], ["N", 0.5, 0.3333, 0.131], ["N", 0.6667, 0.6667, 0.131], ["N", 0.8333, 1.0, 0.131], ["N", 0.6667, 0.1667, 0.131], ["N", 0.8333, 0.5, 0.131], ["N", 0.0, 0.8333, 0.131], ["N", 1.0, 0.3333, 0.131], ["Ga", 0.1667, 0.6667, 0.1749], ["Ga", 0.3333, 1.0, 0.1749], ["Ga", 0.1667, 0.1667, 0.1749], ["Ga", 0.3333, 0.5, 0.1749], ["Ga", 0.5, 0.8333, 0.1749], ["Ga", 0.5, 0.3333, 0.1749], ["Ga", 0.6667, 0.6667, 0.1749], ["Ga", 0.8333, 1.0, 0.1749], ["Ga", 0.6667, 0.1667, 0.1749], ["Ga", 0.8333, 0.5, 0.1749], ["Ga", 0.0, 0.8333, 0.1749], ["Ga", 1.0, 0.3333, 0.1749], ["N", 0.0, 0.5, 0.1893], ["N", 0.1667, 0.8333, 0.1893], ["N", 0.0, 0.0, 0.1893], ["N", 0.1667, 0.3333, 0.1893], ["N", 0.3333, 0.6667, 0.1893], ["N", 0.3333, 0.1667, 0.1893], ["N", 0.5, 0.5, 0.1893], ["N", 0.6667, 0.8333, 0.1893], ["N", 0.5, 0.0, 0.1893], ["N", 0.6667, 0.3333, 0.1893], ["N", 0.8333, 0.6667, 0.1893], ["N", 0.8333, 0.1667, 0.1893], ["Ga", 0.0, 0.5, 0.2332], ["Ga", 0.1667, 0.8333, 0.2332], ["Ga", 0.0, 0.0, 0.2332], ["Ga", 0.1667, 0.3333, 0.2332], ["Ga", 0.3333, 0.6667, 0.2332], ["Ga", 0.3333, 0.1667, 0.2332], ["Ga", 0.5, 0.5, 0.2332], ["Ga", 0.6667, 0.8333, 0.2332], ["Ga", 0.5, 0.0, 0.2332], ["Ga", 0.6667, 0.3333, 0.2332], ["Ga", 0.8333, 0.6667, 0.2332], ["Ga", 0.8333, 0.1667, 0.2332], ["N", 0.1667, 0.6667, 0.2476], ["N", 0.3333, 1.0, 0.2476], ["N", 0.1667, 0.1667, 0.2476], ["N", 0.3333, 0.5, 0.2476], ["N", 0.5, 0.8333, 0.2476], ["N", 0.5, 0.3333, 0.2476], ["N", 0.6667, 0.6667, 0.2476], ["N", 0.8333, 1.0, 0.2476], ["N", 0.6667, 0.1667, 0.2476], ["N", 0.8333, 0.5, 0.2476], ["N", 0.0, 0.8333, 0.2476], ["N", 1.0, 0.3333, 0.2476], ["H", 0.3333, 1.0, 0.2705], ["H", 0.1667, 0.1667, 0.2705], ["H", 0.3333, 0.5, 0.2705], ["H", 0.5, 0.8333, 0.2705], ["H", 0.6667, 0.6667, 0.2705], ["H", 0.6667, 0.1667, 0.2705], ["H", 0.8333, 0.5, 0.2705], ["H", 0.0, 0.8333, 0.2705], ["H", 1.0, 0.3333, 0.2705], ["O", 0.9867, 0.5109, 0.6705], ["Hf", 0.6536, 0.9856, 0.6952], ["Hf", 0.1671, 0.4798, 0.7503], ["Hf", 0.4823, 0.1412, 0.6997], ["O", 0.5991, 0.6718, 0.7783], ["Hf", 0.0154, 0.9786, 0.8799], ["O", 0.2699, 0.4521, 0.8419], ["O", 0.5897, 0.0982, 0.8491], ["O", 0.2228, 0.661, 0.7311], ["O", 0.3831, 0.4015, 0.7944], ["O", 0.3607, 0.9426, 0.7183], ["O", 0.818, 0.5402, 0.7933], ["O", 0.5561, 0.5232, 0.9609], ["O", 0.8193, 0.1418, 0.6705], ["Sr", 0.7821, 0.6843, 0.8346], ["O", 0.0243, 0.0531, 0.9587], ["O", 0.5221, 0.0195, 0.6692], ["O", 0.3124, 0.454, 0.7308], ["Sr", 0.5973, 0.6478, 0.707], ["Hf", 0.4345, 0.5957, 0.8047], ["O", 0.0638, 0.8701, 0.8471], ["O", 0.6676, 0.9729, 0.9114], ["O", 0.1913, 0.8711, 0.9573], ["O", 0.5568, 0.6842, 0.9069], ["Hf", 0.3868, 0.8352, 0.7524], ["O", 0.4164, 0.1728, 0.8229], ["Hf", 0.8363, 0.0115, 0.9362], ["Hf", 0.2959, 0.2706, 0.8285], ["O", 0.8543, 0.949, 0.8516], ["O", 0.9145, 0.2366, 0.8334], ["O", 0.4802, 0.9712, 0.9572], ["O", 0.3439, 0.1837, 0.9573], ["Hf", 0.4069, 0.5156, 0.8835], ["O", 0.8655, 0.8441, 0.9074], ["O", 0.8331, 0.1617, 0.9589], ["O", 0.1559, 0.8283, 0.6691], ["Hf", 0.8673, 0.3965, 0.815], ["Hf", 0.8117, 0.4986, 0.6928], ["O", 0.6815, 0.8298, 0.9584], ["O", 0.9902, 0.1247, 0.9055], ["O", 0.8558, 0.6888, 0.9612], ["Hf", 0.7324, 0.8785, 0.7649], ["O", 0.6555, 0.3209, 0.6732], ["Hf", 0.5517, 0.2523, 0.8622], ["Hf", 0.0726, 0.3672, 0.8614], ["O", 0.6584, 0.3168, 0.9626], ["O", 0.6505, 0.8356, 0.6711], ["Hf", 0.1598, 0.6745, 0.6891], ["O", 0.986, 0.6537, 0.7191], ["Hf", 0.8866, 0.6675, 0.7563], ["Sr", 0.0964, 0.9335, 0.7099], ["Sr", 0.8108, 0.3266, 0.9251], ["O", 0.3081, 0.6612, 0.6697], ["Hf", 0.9532, 0.0705, 0.8166], ["Hf", 0.8236, 0.2167, 0.7527], ["Hf", 0.3163, 0.3164, 0.7007], ["O", 0.1484, 0.0968, 0.8019], ["Hf", 0.1884, 0.9325, 0.8066], ["O", 0.6552, 0.1608, 0.7239], ["Hf", 0.1848, 0.2127, 0.9289], ["O", 0.986, 0.0072, 0.6719], ["O", 0.1901, 0.3695, 0.8989], ["O", 0.827, 0.7975, 0.7386], ["O", 0.6914, 0.2275, 0.7878], ["O", 0.3345, 0.6627, 0.9573], ["O", 0.6867, 0.5028, 0.9105], ["O", 0.3219, 0.886, 0.8286], ["O", 0.0426, 0.5112, 0.8377], ["O", 0.4403, 0.2649, 0.7251], ["O", 0.9771, 0.3942, 0.7764], ["Hf", 0.3369, 0.0058, 0.9321], ["O", 0.844, 0.0875, 0.7813], ["O", 0.3024, 0.6328, 0.7809], ["O", 0.3162, 0.636, 0.8985], ["O", 0.5546, 0.8409, 0.7309], ["O", 0.7228, 0.5029, 0.7317], ["O", 0.1985, 0.0526, 0.9049], ["O", 0.071, 0.7997, 0.7761], ["O", 0.334, 0.1562, 0.6729], ["O", 0.1081, 0.1773, 0.8518], ["O", 0.7915, 0.636, 0.671], ["O", 0.0239, 0.457, 0.8965], ["O", 0.1378, 0.1621, 0.7206], ["Hf", 0.5103, 0.0427, 0.808], ["Hf", 0.4774, 0.8112, 0.9276], ["O", 0.5211, 0.2026, 0.9061], ["O", 0.5347, 0.6562, 0.8444], ["O", 0.4604, 0.4638, 0.6724], ["O", 0.3602, 0.9862, 0.7756], ["Hf", 0.5362, 0.3565, 0.9368], ["Hf", 0.9919, 0.1677, 0.6955], ["Hf", 0.7204, 0.676, 0.9326], ["O", 0.734, 0.3963, 0.8477], ["O", 0.371, 0.8871, 0.9038], ["O", 0.1784, 0.3533, 0.9583], ["O", 0.4484, 0.3668, 0.8595], ["Hf", 0.1691, 0.5027, 0.9315], ["O", 0.0176, 0.4922, 0.9574], ["O", 0.1573, 0.3123, 0.6713], ["O", 0.5517, 0.9022, 0.7882], ["Sr", 0.6234, 0.9015, 0.8618], ["Sr", 0.5617, 0.3563, 0.771], ["Sr", 0.1808, 0.7291, 0.8686], ["O", 0.385, 0.3705, 0.9153], ["O", 0.8547, 0.8736, 0.7974], ["O", 0.8189, 0.0473, 0.7262], ["O", 0.9966, 0.33, 0.724]]}, "definitions": "The barrier for holes is the channel's valence edge less the insulator's, and that for electrons is the insulator's conduction edge less the channel's. By our own rule, the glass's valence edge passes over one filled level for every 20 anions, which in oxides usually puts it 0.2 to 0.7 eV under the highest, and with nitrogen can put it further. Its conduction edge passes over up to as many empty levels that are spread over fewer than ten atoms.", "run_times": ["r²SCAN and HSE06 on the channel's crystal (4 atoms): 11 s on 16 vCPUs (Intel Xeon).", "melt, quench and vibrations of the glass with PET-MAD, 6 runs (98 atoms): 1,876 to 2,606 s each on 4 vCPUs (AMD EPYC).", "r²SCAN relaxation of the glass in the DFT code, 6 runs (98 atoms): 123 to 429 s each on 16 vCPUs (AMD EPYC, Intel Xeon).", "levels of the glass in the DFT code, once with HSE06 and twice with dielectric-dependent PBE0, 6 runs (98 atoms): 647 to 1,351 s each on 16 vCPUs (AMD EPYC, Intel Xeon).", "melt and quench of the insulator on the channel with PET-MAD, 10 runs (275 atoms): 570 to 1,622 s each on 16 vCPUs (AMD EPYC, Intel Xeon).", "r²SCAN relaxation of the stack in the DFT code, 10 runs (365 atoms): 509 to 1,015 s each on 16 vCPUs (AMD EPYC, Intel Xeon)."]}